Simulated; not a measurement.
{"formula": "Sr5SeS4", "space_group": "C2/m", "property": "Seebeck coefficient against doping and temperature", "of": {"carriers": "electrons"}, "method": {"name": "Boltzmann equation at a constant relaxation time, on HSE06's bands with spin–orbit coupling, as our own script fitted them to its levels and r²SCAN's", "program": "The DFT code and BoltzTraP2 26.3.1", "known_error": "In our only tests with gaps over 1 eV in r²SCAN, on three oxides and TiCoSb, whose gaps reach 2.2 eV, it fell short of all 14 measured coefficients, typically by a third. Our checks add no k-points between the lines that a note describes, so a value can occasionally be off by several times what they show, above all where many bands cross near an edge, as in a supercell."}, "notes": ["Each mass is that of one parabolic band with as many electrons and the same conductivity or Seebeck coefficient.", "The values without an axis are for grains of all orientations side by side. In so low a symmetry the axes are the conductivity's principal ones, which are found anew at each doping and temperature.", "While one sign of carrier conducts, the coefficient depends on how the relaxation time changes with energy, and not on its length. The second set of values has scattering in proportion to the density of states, which in doped crystals missed measurements by more, nearly always falling short, and sometimes had the wrong sign.", "The highest power factor is sought among the dopings of 10¹⁷ to 10²¹ per cm³ that give the coefficient the carriers' own sign, and leave the Fermi level within 0.5 eV of the gap.", "Doping only moves the Fermi level in the static crystal's bands, which is crude at 10²¹ per cm³. Phonon drag and polarons are left out, and whether the crystal can be so doped or so heated isn't calculated.", "The remaining notes are on the crystal's structure and ground state.", "The gap in r²SCAN+rVV10 is typically 20 to 30% too narrow, by our tests."], "structure": {"cell": {"a": 14.216, "b": 4.285, "c": 10.502, "beta": 119.5}, "sites": [["Sr", "2a", 0, 0, 0], ["Sr", "4i", 0.2019, 0, 0.8045], ["Sr", "4i", 0.3969, 0, 0.6034], ["Se", "2c", 0, 0, 0.5], ["S", "4i", 0.2007, 0, 0.2981], ["S", "4i", 0.4008, 0, 0.0996]], "relaxed_in": "r²SCAN+rVV10", "starting_structure": "a calculated one from the Alexandria database"}, "values": {"net_doping_per_cm3": [1e+18, 1e+19, 1e+20, 1e+21], "seebeck_coefficient_microvolt_per_K": {"300 K": [-492, -296, -122, -31], "600 K": [-582, -385, -196, -59], "900 K": [-635, -437, -244, -84]}, "seebeck_coefficient_with_scattering_by_density_of_states_microvolt_per_K": {"300 K": [-447, -253, -90, -19], "600 K": [-536, -340, -156, -37], "900 K": [-588, -391, -200, -55]}, "seebeck_coefficient_by_axis_microvolt_per_K": {"best conducting": {"300 K": [-490, -295, -122, -31], "600 K": [-582, -384, -196, -60], "900 K": [-634, -436, -243, -86]}, "second": {"300 K": [-492, -297, -122, -30], "600 K": [-582, -385, -196, -61], "900 K": [-635, -437, -244, -85]}, "third": {"300 K": [-492, -297, -122, -32], "600 K": [-582, -385, -196, -57], "900 K": [-635, -437, -244, -81]}}, "conductivity_over_relaxation_time_1e18_per_ohm_m_s": {"300 K": [0.069, 0.69, 6.8, 64], "600 K": [0.068, 0.68, 6.8, 63], "900 K": [0.067, 0.67, 6.6, 63]}, "conductivity_over_relaxation_time_by_axis_1e18_per_ohm_m_s": {"best conducting": {"300 K": [0.07, 0.7, 6.9, 64], "600 K": [0.068, 0.68, 6.8, 64], "900 K": [0.067, 0.67, 6.7, 63]}, "second": {"300 K": [0.069, 0.69, 6.8, 64], "600 K": [0.068, 0.68, 6.8, 64], "900 K": [0.067, 0.67, 6.7, 63]}, "third": {"300 K": [0.069, 0.69, 6.8, 63], "600 K": [0.068, 0.68, 6.7, 63], "900 K": [0.067, 0.67, 6.6, 62]}}, "fermi_level_above_the_conduction_band_bottom_eV": {"300 K": [-0.08, -0.02, 0.07, 0.35], "600 K": [-0.22, -0.1, 0.04, 0.35], "900 K": [-0.38, -0.2, 0.0, 0.34]}, "conductivity_mass_in_electron_masses": {"300 K": [0.41, 0.41, 0.41, 0.44], "600 K": [0.41, 0.41, 0.42, 0.44], "900 K": [0.42, 0.42, 0.42, 0.45]}, "seebeck_mass_in_electron_masses": {"300 K": [0.99, 0.99, 1.0, 1.0], "600 K": [0.99, 1.0, 1.0, 1.0], "900 K": [1.0, 1.0, 1.0, 0.98]}, "highest_power_factor_over_relaxation_time_1e10_W_per_m_K2_s": {"300 K": 10, "600 K": 29, "900 K": 51}, "doping_at_that_power_factor_per_cm3": {"300 K": 9e+19, "600 K": 2e+20, "900 K": 4e+20}, "seebeck_coefficient_at_that_power_factor_microvolt_per_K": {"300 K": -132, "600 K": -135, "900 K": -140}, "gap_of_these_bands_eV": 3.23}, "ground_state": {"method": "r²SCAN+rVV10", "program": "dft", "energy_above_hull_meV_per_atom": 5, "magnetic_order": "none"}, "notes_on_the_results": {"notes": ["The bands are r²SCAN's, corrected by a fit to HSE06's own levels at 41 k-points. Near the edges the fit misses a point that is left out of it by about 2 meV, on average.", "The bands have a gap of 3.23 eV, against a gap of 2.72 eV in r²SCAN with spin–orbit coupling.", "Within 0.3 eV of their bottom, the conduction bands have minima at the zone-boundary point k = (0.5, 0.5, 0) (2 valleys) and at the zone-boundary point k = (1, 0, 0) (one valley). Here k is in the reciprocal axes of the conventional cell. Valleys with a barrier of under 15 meV between them count as one. Where two bands cross, the interpolation can make the crossing look like a valley.", "The sums count the calculated bands' states within 1.2 eV of the band edges, with BoltzTraP2's limit on the Fermi function's argument (fd._FD_XMAX) set to 60. For the second set, our script finds the mean squared velocity at each energy in bins of 0.005 meV, on up to eight randomly shifted k-meshes.", "BoltzTraP2 interpolated the bands from 1,153 k-points that symmetry leaves distinct, and misses further points near the edges by about 1 meV. The crystal's lattice planes lie up to 9.1 Å apart, so each k-point near a band edge was put on a line of 12 across the zone, at right angles to those planes. As a check, the sums were repeated with lines of half as many, and with a Fourier series that is smoother from one line to the next, each time with other random shifts. That changes the given tables of Seebeck coefficients and conductivities by 3% or less, with a coefficient's size taken as at least 86 μV/K and at most 500."]}, "run_times": {"this_property": ["r²SCAN single point, 2 runs (10 atoms): 6 s (36 k-points) and 16 s (144 k-points) on 4 vCPUs (AMD EPYC).", "r²SCAN single point with band energies (10 atoms, 36 k-points, bands at 86 k-points): 8 s on 16 vCPUs (AMD EPYC).", "r²SCAN single point with band energies (10 atoms, 36 k-points, bands at 33 k-points): 13 s on 4 vCPUs (AMD EPYC).", "r²SCAN+SOC single point with band energies, 6 runs (10 atoms, 36 k-points): from 9 s (bands at 11 k-points) to 46 s (bands at 103 k-points) on 16 vCPUs (AMD EPYC), summing to 3.2 min.", "Gaussian-process model of a hybrid's correction to the bands, 3 runs: 1 to 2 s each on 4 vCPUs (AMD EPYC), summing to 5 s.", "HSE06+SOC single point with band energies, 2 runs (10 atoms, 24 k-points, light settings): 83 s (bands at 12 k-points) and 85 s (bands at 18 k-points) on 16 vCPUs (AMD EPYC).", "r²SCAN+SOC single point with band energies, 5 runs (10 atoms, 36 k-points): from 39 s (bands at 144 k-points) to 87 s (bands at 143 k-points) on 16 vCPUs (Intel Xeon), summing to 5.5 min.", "BoltzTraP2, band interpolation and Boltzmann transport, 3 runs (10 atoms, 12 bands): from 15 s to 15 s (both of those: 1,153 irreducible k-points) on 4 vCPUs (Intel Xeon), summing to 45 s.", "BoltzTraP2, band interpolation and search for valleys (10 atoms, 12 bands, 440 irreducible k-points): 5 s on 4 vCPUs (Intel Xeon).", "Together these used 3.2 vCPU-hours."]}}